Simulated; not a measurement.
{"formula": "Au6Al2Ge", "space_group": "C2/m", "property": "electric field gradients and quadrupole couplings", "method": {"name": "r²SCAN", "program": "dft", "known_error": "These runs use's own PAW data, which differ from the ground state's."}, "notes": ["The gradients are for atoms at rest. Vzz is the tensor's principal value of largest size. A coupling is the size of eQVzz/h, for the isotope's tabulated quadrupole moment Q (Stone, IAEA, INDC(NDS)-0833, 2021). A site's number counts its element's sites in the structure's order.", "Spin–orbit coupling is left out, which can move the gradients at and beside Au. In our tests it moved some heavy elements' by next to nothing, and Bi's in Bi₂Se₃ by over half."], "caution": "Some of these results are doubtful; see the notes after them.", "structure": {"cell": {"a": 8.095, "b": 4.563, "c": 8.954, "beta": 99.13}, "sites": [["Au", "4i", 0.0976, 0, 0.7244], ["Au", "4i", 0.3447, 0, 0.0714], ["Au", "4i", 0.4082, 0, 0.628], ["Al", "4i", 0.2463, 0, 0.3533], ["Ge", "2a", 0, 0, 0]], "relaxed_in": "r²SCAN", "starting_structure": "a calculated one from the Alexandria database"}, "values": {"sites": {"Au1": {"Vzz_1e21_V_per_m2": 15.9, "asymmetry": 0.41, "Vzz_axis": "at 31° to its shortest bond (to Ge)", "isotope": "197Au", "quadrupole_coupling_size_MHz": 210, "highest_NQR_line_MHz": 108}, "Au2": {"Vzz_1e21_V_per_m2": 5.05, "asymmetry": 0.71, "Vzz_axis": "towards a neighbouring Al", "isotope": "197Au", "quadrupole_coupling_size_MHz": 66.8, "highest_NQR_line_MHz": 36.1}, "Au3": {"Vzz_1e21_V_per_m2": 16.8, "asymmetry": 0.29, "Vzz_axis": "at 19° to its shortest bond (to Al)", "isotope": "197Au", "quadrupole_coupling_size_MHz": 222, "highest_NQR_line_MHz": 113}, "Al": {"Vzz_1e21_V_per_m2": 1.89, "asymmetry": 0.21, "isotope": "27Al", "quadrupole_coupling_size_MHz": 6.69, "highest_NQR_line_MHz": 1.99}, "Ge": {"Vzz_1e21_V_per_m2": 7.21, "asymmetry": 0.19, "isotope": "73Ge", "quadrupole_coupling_size_MHz": 34.2, "highest_NQR_line_MHz": 5.68}}}, "ground_state": {"method": "r²SCAN", "program": "dft", "energy_above_hull_meV_per_atom": 72, "magnetic_order": "none"}, "notes_on_the_results": {"notes": ["By Löwdin's projections in the DFT code, Au1's d orbitals hold 9.66 electrons, and dxy + dx²−y² − (dxz + dyz)/2 − dz² is −0.04, with z along the axis of Vzz; Au2's d orbitals hold 9.67 electrons, and dxy + dx²−y² − (dxz + dyz)/2 − dz² is −0.01, with z along the axis of Vzz; Au3's d orbitals hold 9.64 electrons, and dxy + dx²−y² − (dxz + dyz)/2 − dz² is −0.03, with z along the axis of Vzz. These counts move charge from anions to cations, so they compare only between sites with like neighbours, and to about 0.03 electron. A positive imbalance makes Vzz more positive, but uneven p orbitals, which aren't counted, often outweigh it.", "The gradient at Au1, Au2 and Au3 is less sure than the known error says. Those of linear gold(I) were 11 to 38% too small, and those of square-planar gold(III) up to 1.9 mm/s off, most of all where the measured one is near zero.", "At Al and Ge, a coarser mesh of k-points may change the gradient by up to a quarter, or by 0.04 × 10²¹ V/m² where it is small."]}, "run_times": {"this_property": ["r²SCAN single point with electric field gradients (9 atoms, 2,400 k-points): 37 s on 16 vCPUs (Intel Xeon).", "r²SCAN single point with electric field gradients on a coarser k-mesh as a check (9 atoms, 1,176 k-points): 90 s on 4 vCPUs (Intel Xeon).", "r²SCAN single point (9 atoms, 576 k-points): 17 s on 16 vCPUs (AMD EPYC).", "Together these used 20 vCPU-minutes."]}}